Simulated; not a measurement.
{"formula": "As2S3", "space_group": "P2_1/c", "property": "dielectric response", "method": {"name": "r²SCAN perturbation theory for the field, and r²SCAN+rVV10 finite displacements for the vibrations, at 0 K", "program": "dft", "known_error": "In our tests against measurements, in r²SCAN, electronic permittivities of main-group and closed-shell compounds were typically 4% too high (65 crystals), and static ones under 20 were 4% off (85, mostly measured at room temperature)."}, "notes": ["The indices and the reflectance, at normal incidence, hold well below the gap and above the vibrations, and the polarisability is by Clausius and Mossotti's relation. A single permittivity is a mean over directions, and the single index and the reflectance follow from the mean electronic permittivity. The principal indices are listed lowest first, and the birefringence is their spread.", "Tensors have x along a and y in the plane of a and b, and a Born tensor is that of the atom at its site's listed position, with a row for each direction of the field. An element's sites are numbered in the structure's order.", "The listed frequencies are harmonic, at Γ and transverse, with each degenerate set given once. Stability away from Γ wasn't calculated.", "The remaining notes are on the crystal's structure and ground state.", "The gap in r²SCAN+rVV10 is typically 20 to 30% too narrow, by our tests."], "values": {"static_permittivity": 9.43, "electronic_permittivity": 6.9, "ionic_permittivity": 2.53, "refractive_index": 2.63, "principal_refractive_indices": [2.305, 2.613, 2.924], "birefringence": 0.619, "reflectance_below_the_gap": 0.201, "electronic_polarisability_Å3_per_formula_unit": 18.7, "static_permittivity_tensor": [[9.83, 0, -0.15], [0, 5.72, 0], [-0.15, 0, 12.7]], "electronic_permittivity_tensor": [[6.83, 0, -0.03], [0, 5.31, 0], [-0.03, 0, 8.55]], "born_charges_e": [{"site": "As1", "mean": 2.13, "tensor": [[2.23, -0.82, 0.11], [-0.28, 1.09, 0.25], [-0.51, -0.32, 3.06]]}, {"site": "As2", "mean": 2.13, "tensor": [[2.22, 0.71, -0.16], [0.21, 1.18, -0.14], [0.5, -0.43, 3.0]]}, {"site": "S1", "mean": -1.45, "tensor": [[-1.1, 0.21, -0.06], [0.19, -0.66, 0.13], [-0.01, 0.09, -2.59]]}, {"site": "S2", "mean": -1.5, "tensor": [[-1.65, 0.33, 0.8], [-0.15, -1.04, -0.08], [0.53, -0.36, -1.8]]}, {"site": "S3", "mean": -1.31, "tensor": [[-1.71, -0.34, -0.69], [-0.07, -0.57, -0.31], [-0.51, -0.44, -1.67]]}], "infrared_active_frequencies_cm-1": [53, 63, 66, 98, 101, 136, 140, 143, 151, 153, 160, 171, 181, 190, 202, 282, 294, 302, 320, 337, 345, 351, 352, 362, 364, 379, 388], "permittivity_that_each_adds": [0.05, 0.0, 0.01, 0.0, 0.01, 0.36, 0.0, 0.0, 0.03, 0.02, 0.06, 0.0, 0.42, 0.0, 0.02, 0.93, 0.0, 0.38, 0.01, 0.01, 0.04, 0.01, 0.05, 0.02, 0.0, 0.04, 0.06], "other_optical_frequencies_cm-1": [26, 37, 62, 63, 66, 69, 102, 105, 133, 137, 143, 155, 156, 158, 180, 186, 190, 202, 283, 300, 302, 318, 341, 351, 355, 355, 359, 363, 381, 399], "highest_polar_longitudinal_frequency_cm-1": 396}, "measured": ["The measured refractive index is 2.4, for light polarised along b, for 671 nm light (quoted by the Handbook of Mineralogy). In this crystal's measurements the axes have been renamed where needed, so that a, b and c should be those of about 4.26, 9.58 and 12.19 Å. The papers and the calculated cell may name them otherwise.", "An index that is measured with visible or near-infrared light lies above its long-wavelength limit, and the more so the nearer the light is to the gap.", "Measured: electronic permittivity 7.5.", "Measured: refractive index 2.81 (at 671 nm, middle principal value, principal index alpha in lithium light).", "Measured: refractive index 2.4 (orpiment, at 671 nm, least principal value, lithium line).", "Measured: refractive index 3.02 (at 671 nm, greatest principal value, principal index alpha in lithium light).", "Measured: size of the birefringence 0.62 (orpiment, at 589 nm).", "Measured: size of the birefringence 0.6 (orpiment, at 589 nm).", "Measured: static permittivity 9.7."], "structure": {"cell": {"a": 4.28, "b": 9.634, "c": 12.196, "beta": 110.06}, "sites": [["As", "4e", 0.0988, 0.3074, 0.2342], ["As", "4e", 0.3759, 0.179, 0.0129], ["S", "4e", 0.0572, 0.706, 0.1224], ["S", "4e", 0.1669, 0.1027, 0.1516], ["S", "4e", 0.3868, 0.6222, 0.9006]], "relaxed_in": "r²SCAN+rVV10", "starting_structure": "a measured one from the Crystallography Open Database"}, "ground_state": {"method": "r²SCAN+rVV10", "program": "dft", "energy_above_hull_meV_per_atom": 0, "magnetic_order": "none"}, "notes_on_the_results": {"notes": ["Light that passes straight through the layers has indices of 2.613 and 2.924, which differ by 0.310.", "Of the 2.53 that the ions add to the mean permittivity, 0.93 comes from the vibration at 282 cm⁻¹ (kinetic energy 76% S and 24% As), 0.42 from that at 181 cm⁻¹ (77% S and 23% As) and 0.38 from that at 302 cm⁻¹ (72% S and 28% As). The lowest vibration that adds 0.1 or more is at 136 cm⁻¹ (74% S and 26% As), and adds 0.36. The polar vibrations' mean frequency, weighted by what each adds and taken over inverse squares, is 212 cm⁻¹. That leaves out those under 136 cm⁻¹, which together add only 0.07.", "The lowest optical vibration's kinetic energy is 60% As and 40% S, and the highest one's 67% S and 33% As.", "The structure's symmetry forbids piezoelectricity."]}, "run_times": {"this_property": ["r²SCAN+rVV10 finite-difference Γ-point phonons with their ground state (20 atoms, 45 k-points): 15 min on 16 vCPUs (Intel Xeon).", "r²SCAN DFPT permittivity and Born charges with their ground state (20 atoms, 45 k-points, 720-point k-mesh for the field's response in a reduced basis): 12 min on 16 vCPUs (Intel Xeon).", "Together these used 7.4 vCPU-hours."]}}